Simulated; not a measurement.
{"formula": "TiPdGe", "space_group": "P-62m", "property": "relaxed structure and formation energy", "method": {"name": "r²SCAN", "program": "dft", "known_error": "On alloys and other crystals with few anions or none in our tests, it missed measured formation enthalpies by 0.05 eV per atom and volumes by 1.5% on average."}, "notes": ["A learned potential took the relaxation's first steps, and DFT finished it. No distortion of lower symmetry was looked for, except any that an order of spins or orbitals brings, so the crystal may be unstable against one.", "The hull is built from a list of measured and predicted phases of these elements, in the same method. Most of those were relaxed by a learned potential and then loosely by DFT, which in a few left the potential's cell as it was.", "In our tests the cohesive energies of 22 transition metals missed by 0.4 eV per atom on average, and a compound carries its elements' errors in proportion.", "The states at the Fermi level are averaged over about 0.1 eV.", "A label such as Ge1 counts that element's sites, in the structure's order.", "A real form can lie above another if it is made at high pressure or temperature. DFT can also misrank two forms, as r²SCAN puts rutile above anatase, and hcp Co above bcc."], "values": {"formation_energy_eV_per_atom": -0.705, "energy_above_hull_meV_per_atom": 30, "cohesive_energy_eV_per_atom": 4.93, "band_gap_eV": 0.0, "states_at_fermi_level_per_eV_per_atom": 0.36, "unenhanced_sommerfeld_coefficient_mJ_per_K2_per_mol_of_atoms": 0.85, "density_g_per_cm3": 8.08, "volume_Å3_per_atom": 15.54, "magnetic_order": "none", "dimensions_of_bonding": 3, "is_polar": false, "nearest_neighbours_Å": {"Pd–Ge": 2.48, "Ti–Ge": 2.72}, "neighbours": {"Ti": "5 Ge at 2.72 Å, 6 Pd (2 at 2.85 and 4 at 3.02 Å) and 4 Ti at 3.45 Å", "Pd": "4 Ge (2 at 2.48 and 2 at 2.53 Å), 6 Ti (2 at 2.85 and 4 at 3.02 Å) and 2 Pd at 2.96 Å", "Ge1": "6 Pd at 2.53 Å and 3 Ti at 2.72 Å", "Ge2": "3 Pd at 2.48 Å and 6 Ti at 2.72 Å"}, "shortest_distances_of_other_pairs_Å": {"Ge–Ge": 3.71}, "lowest_mixture_of_other_formulas": [{"formula": "Ti5Ge4", "space_group": "Pnma", "share_of_atoms": 0.522, "formation_energy_eV_per_atom": -0.737, "structure_is_from": "the Materials Project"}, {"formula": "Pd2Ge", "space_group": "P-62m", "share_of_atoms": 0.304, "formation_energy_eV_per_atom": -0.522, "structure_is_from": "the Materials Project"}, {"formula": "TiPd3", "space_group": "P6_3/mmc", "share_of_atoms": 0.174, "formation_energy_eV_per_atom": -0.658, "structure_is_from": "the Materials Project"}], "energy_above_that_mixture_meV_per_atom": -47}, "measured": ["Measured at 295 K: a = 6.603 Å and c = 3.700 Å (Demchyna et al., Zeitschrift für Kristallographie - New Crystal Structures 222, 173, 2007; COD 8102974). The relaxed volume is 0.1% larger. In the measured cell, the relaxed fractional coordinates put every atom within 0.02 Å of its measured place.", "Measured: volume 15.52 Å³/atom (293 K, diffraction)."], "structure": {"cell": {"a": 6.594, "c": 3.715}, "sites": [["Ti", "3f", 0.4118, 0, 0], ["Pd", "3g", 0.7404, 0, 0.5], ["Ge", "1a", 0, 0, 0], ["Ge", "2d", "1/3", "2/3", 0.5]], "relaxed_in": "r²SCAN", "before_relaxation": {"source": "a measured one from the Crystallography Open Database", "space_group": "P-62m", "cell": {"a": 6.603, "c": 3.7}, "sites": [["Ti", "3f", 0.4137, 0, 0], ["Pd", "3g", 0.7415, 0, 0.5], ["Ge", "1a", 0, 0, 0], ["Ge", "2d", "1/3", "2/3", 0.5]]}}, "notes_on_the_results": {"notes": ["The formation energy is relative to ω-Ti (lower in r²SCAN than its usual form), fcc Pd (ferromagnetic in r²SCAN, unlike the real metal; the moments lower it by about 10 meV per atom) and diamond Ge.", "The crystal lies 30 meV per atom above another structure of this formula, one from the Materials Project in space group Pnma. That structure has a formation energy of −0.735 eV per atom and 15.5 Å³ per atom, and is listed with 12 atoms in its primitive cell. On its own mesh of k-points, that structure's gap is zero in r²SCAN. The Materials Project or the COD lists a sample in that space group.", "The relaxed crystal is itself among the listed phases, one from the Materials Project, and the Materials Project or the COD lists a sample in its space group.", "No lower state came from starting with parallel or opposed spins."]}, "run_times": {"relaxation_and_ground_state": ["r²SCAN single point, 9 runs: from 10 s (9 atoms, 360 k-points, light settings) to 2.5 min (9 atoms, 270 k-points, spin-polarised, light settings) on 4 vCPUs (AMD EPYC), summing to 8.1 min.", "r²SCAN single point, 3 runs (18 atoms, 180 k-points, spin-polarised, light settings): 45 s to 2.7 min each on 16 vCPUs (AMD EPYC), summing to 4.5 min.", "r²SCAN relaxation (9 atoms, 360 k-points, 5 steps): 86 s on 4 vCPUs (AMD EPYC).", "r²SCAN single point with band energies (9 atoms, 396 k-points, bands at 148 k-points): 40 s on 4 vCPUs (AMD EPYC).", "Together these used 1.9 vCPU-hours."]}}